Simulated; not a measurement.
{"formula": "RbH2I", "space_group": "Pmmn", "property": "band gap", "method": {"name": "HSE06, without phonons or spin–orbit coupling, but for the values that name the coupling", "program": "dft"}, "notes": ["The change that spin–orbit coupling makes to the gap is from HSE06 made self-consistent with it."], "caution": "The crystal's structure or ground state is in some doubt; see the notes after the results.", "structure": {"origin_choice": 2, "cell": {"a": 5.085, "b": 5.403, "c": 7.819}, "sites": [["Rb", "2a", 0.25, 0.25, 0.2451], ["H", "4e", 0.25, 0.6808, 0.5343], ["I", "2a", 0.25, 0.25, 0.7833]], "relaxed_in": "r²SCAN+rVV10", "starting_structure": "a calculated one from the Alexandria database"}, "values": {"band_gap_eV": 5.59, "gap_type": "direct", "valence_top_at": "Γ", "conduction_bottom_at": "Γ", "least_direct_gap_eV": 5.59, "band_gap_with_spin_orbit_eV": 5.31, "least_direct_gap_with_spin_orbit_eV": 5.31}, "ground_state": {"method": "r²SCAN+rVV10", "program": "dft", "energy_above_hull_meV_per_atom": 28, "band_gap_eV": 4.93, "band_gap_with_spin_orbit_eV": 4.68, "magnetic_order": "none"}, "notes_on_the_results": {"notes": ["The remaining notes are on the crystal's structure and ground state.", "The crystal's strongest bonds, judged by their lengths, formed layers before its relaxation, and now form a three-dimensional network."], "on_the_method": {"known_error": "In our tests on ten ionic halides to which it gave 4 to 6 eV, HSE06 was 1.1 to 2.6 eV narrower than the measured band gap."}}, "run_times": {"this_property": ["HSE06 single point with band energies (8 atoms, 24 k-points, bands at 7 k-points): 14 s on 16 vCPUs (Intel Xeon).", "HSE06 single point (8 atoms, 24 k-points): 7 s on 16 vCPUs (Intel Xeon).", "HSE06+SOC single point (8 atoms, 24 k-points): 27 s on 16 vCPUs (Intel Xeon).", "Together these used 13 vCPU-minutes."]}}